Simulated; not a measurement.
{"formula": "WO3", "space_group": "P2_1/c", "property": "barrier to an ion's migration", "of": {"ion": "O", "charge": -2, "mechanism": "vacancy", "path": "the easiest"}, "method": {"name": "r²SCAN in a supercell, on paths from nudged elastic bands in the learned potential PET-OMat", "program": "The DFT code, with UPET 0.3.1 and ASE 3.30 for the paths", "known_error": "For doubly charged ions in crystals without moments we have compared only four barriers with measurements, which plain r²SCAN missed by 0.1 to 0.3 eV, three of them too low."}, "notes": ["The barrier is the least energy, above the lowest form of one isolated vacancy, at which the hops that were found join into an endless path. The energy to make the vacancy, its binding to other defects, and zero-point motion are left out.", "The potential's own values come from structures that the learned potential PET-OMat relaxed and DFT didn't. The potential was trained on PBE, and has no notion of charge.", "The limiting hop is that of DFT's path, and needn't be the one that sets the potential's own barrier.", "Within one search, any second potential only recalculates the energies, with no atom moved, and its figures aren't given here.", "An element's sites are numbered in the order in which the structure lists them.", "The search follows a limited number of forms and hops, and can miss a lower path.", "Fixed settings of the search for hops, unless a run says otherwise: BFGS relaxes the defect's forms to 0.015 eV/Å or for 150 steps, whichever comes first. A band starts with 5 to 9 images between its ends, and has springs of 1 eV/Å² and the improved tangent. FIRE moves it to 0.3 eV/Å or for 25 steps, and then, with its top image climbing and looser limits for the others, to 0.04 eV/Å or for 80 steps. A band that passes a resting place is split there. A top image that hasn't settled is then moved on its own, by BFGS. A hop is given up if its ends relax to other places, if over 0.12 eV/Å is left on its top image, or if an atom jumps over 2.2 Å between images. In a larger cell BFGS relaxes each form and saddle to 0.01 eV/Å or for 110 steps, with a saddle kept from moving along its band. Any band still running 120 minutes into the search is stopped, and so is any relaxation at 180 minutes.", "Fixed settings of DFT's correction of a hop: it takes up to 10 quasi-Newton steps, which start from the potential's force constants and move no atom over 0.2 Å. They end once the next is predicted to change the energy by under 0.02 eV, or 0.06 after the last that is allowed, and that change is added. A saddle whose first forces reach 0.15 eV/Å (rms) is also tested by a step off it.", "The values leave out spin–orbit coupling.", "The remaining notes are on the crystal's structure and ground state.", "The gap in r²SCAN is typically 20 to 30% too narrow, by our tests."], "caution": "Some of these results are doubtful; see the notes after them.", "values": {"barrier_eV": 0.61, "path_crosses_the_crystal": "along b", "hops_calculated_in_DFT": [{"between": "O2 and O1", "length_Å": 2.77, "saddle_above_the_lowest_form_eV": 0.57}, {"between": "O2 and O1", "length_Å": 2.74, "saddle_above_the_lowest_form_eV": 0.61}, {"between": "O2 and O3", "length_Å": 2.78, "direction": "along ⟨212⟩", "saddle_above_the_lowest_form_eV": 0.67}, {"between": "O2 and O3", "length_Å": 2.74, "saddle_above_the_lowest_form_eV": 0.69}, {"between": "O2 and O1", "length_Å": 2.67, "saddle_above_the_lowest_form_eV": 1.26}, {"between": "O2 and O1", "length_Å": 2.71, "direction": "along ⟨212⟩", "saddle_above_the_lowest_form_eV": 1.39}], "energy_above_the_lowest_form_eV": {"O2": 0.0, "O1": 0.4, "O3": 0.5}, "neighbours_of_the_moving_ion": {"at_the_limiting_saddle": "1 W at 1.72 Å", "nearest_other_atom_there": "O at 2.61 Å", "nearest_W_there_had_they_not_moved": "1.33 Å", "nearest_W_when_it_is_on_its_lattice_site": "2 at 1.83 to 1.99 Å"}, "by_the_learned_potential_alone": {"barrier_without_size_correction_eV": 1.11, "energies_along_the_limiting_hop_without_size_correction_eV": [0.0, 0.17, 0.86, 1.18, 1.08, 0.8, 0.7], "limiting_hop_bows_by_Å": 0.2}}, "structure": {"cell": {"a": 5.285, "b": 5.193, "c": 7.741, "beta": 91.37}, "sites": [["W", "4e", 0.2458, 0.2351, 0.2139], ["O", "4e", 0.0394, 0.5371, 0.2827], ["O", "4e", 0.2482, 0.1848, 0.4941], ["O", "4e", 0.4688, 0.5314, 0.7173]], "relaxed_in": "r²SCAN", "starting_structure": "a calculated one from the Materials Project"}, "ground_state": {"method": "r²SCAN", "program": "dft", "energy_above_hull_meV_per_atom": 0, "magnetic_order": "none"}, "notes_on_the_results": {"notes": ["The supercell has 64 atoms and repeats every 10.4 Å, with the crystal's lattice held. The vacancy is made by removing O²⁻, against a uniform background charge, so no polaron goes with it. PET-MAD was tried first, but didn't reach the saddle of a hop that might decide the barrier.", "As the potential relaxes it in this supercell, without DFT, the vacancy is lowest at O2. It is 0.69 eV higher at O1 and 0.70 eV higher at O3.", "The barrier isn't corrected for the strain between the defect and its periodic copies, which is often worth 0.1 eV. The potential's correction, from a cell of 320 atoms (15.5 Å), wasn't applied, since the potential is too far from r²SCAN here. By a sum over point charges, the charge's interaction with its copies makes the barrier too high by about 0.5 eV divided by the static permittivity, which wasn't calculated.", "On the potential's vacancy and saddle, r²SCAN found forces of 0.90 eV/Å (rms). Relaxing them in r²SCAN moved atoms by up to 0.27 Å. That took 4 steps for the vacancy and 6 steps for the saddle.", "No barrier is given for all three directions, since DFT didn't settle the saddle in 10 steps from the learned potential's structure.", "PET-OMat learned the oxides and fluorides of W with a Hubbard U."]}, "run_times": {"this_property": ["The learned potential PET-MAD, relaxations and nudged elastic bands for a vacancy's hops (63 atoms, at least 7 paths, minima and saddles relaxed again with 319 atoms): 32 min on 16 vCPUs (AMD EPYC).", "The learned potential PET-OMat, relaxations and nudged elastic bands for a vacancy's hops (63 atoms, at least 11 paths, minima and saddles relaxed again with 319 atoms): 18 min on 16 vCPUs (AMD EPYC).", "The learned potential PET-OMat, finite-difference Hessian to precondition DFT's steps, 9 runs (63 atoms): 33 to 46 s each on 4 vCPUs, summing to 5.9 min.", "r²SCAN single point, 64 runs (63 atoms, 1 k-point, charged cell): 13 to 45 s each on 4 vCPUs, summing to 24 min.", "Together these used 15 vCPU-hours."]}}